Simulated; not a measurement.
{"formula": "MnFe(PO4)2", "space_group": "Pmn2_1", "property": "relaxed structure and formation energy", "method": {"name": "r²SCAN+U (U = 1.7 eV on Mn and 2.5 eV on Fe)", "program": "dft", "known_error": "On oxides and halides with a U in our tests, it missed measured formation enthalpies by 0.03 eV per atom and volumes by 1% on average. Its competing phases and elements may have used any of our builds. Put on one zero, their energies agreed within 0.13 meV per atom in nine of ten, but about one magnetic run in fifty ended in another state."}, "notes": ["A learned potential took the relaxation's first steps, and DFT finished it. No distortion of lower symmetry was looked for, except any that an order of spins or orbitals brings, so the crystal may be unstable against one.", "The hull is built from a list of measured and predicted phases of these elements, in the same method. Most of those were relaxed by a learned potential and then loosely by DFT, which in a few left the potential's cell as it was.", "The energies of the metals with a U, and of O₂, F₂ and Cl₂, each have a shift that is fitted to measured formation enthalpies.", "A label such as P1 counts that element's sites, in the structure's order.", "The formation energy is relative to Mn's fitted energy, Fe's fitted energy, black P (measured enthalpies usually start from red P or else from white P, which lies higher) and O₂'s fitted energy.", "In our tests on oxides, the gap in r²SCAN with a U missed measured ones by 0.5 eV on average, and was about as often too wide as too narrow.", "r²SCAN+U can choose the wrong magnetic order, or give one to a crystal that really has none."], "caution": "Some of these results are doubtful; see the notes after them.", "structure": {"cell": {"a": 5.898, "b": 9.765, "c": 4.81}, "sites": [["Mn", "2a", 0, 0.0354, 0], ["Fe", "2a", 0, 0.5249, 0.377], ["P", "2a", 0, 0.3446, 0.8255], ["P", "2a", 0, 0.8487, 0.5205], ["O", "2a", 0, 0.1914, 0.7655], ["O", "2a", 0, 0.3688, 0.136], ["O", "2a", 0, 0.6951, 0.5708], ["O", "2a", 0, 0.8735, 0.2061], ["O", "4b", 0.2021, 0.4189, 0.6777], ["O", "4b", 0.2035, 0.9185, 0.6665]], "relaxed_in": "r²SCAN+U (U = 1.7 eV on Mn and 2.5 eV on Fe)", "before_relaxation": {"source": "a calculated one from the Alexandria database", "space_group": "Pmn2_1", "cell": {"a": 6.003, "b": 9.92, "c": 4.899}, "sites": [["Mn", "2a", 0, 0.038, 0], ["Fe", "2a", 0, 0.5256, 0.3841], ["P", "2a", 0, 0.3481, 0.8344], ["P", "2a", 0, 0.8504, 0.5151], ["O", "2a", 0, 0.1963, 0.7725], ["O", "2a", 0, 0.3719, 0.1422], ["O", "2a", 0, 0.6977, 0.5639], ["O", "2a", 0, 0.8745, 0.2039], ["O", "4b", 0.2002, 0.4214, 0.6874], ["O", "4b", 0.2012, 0.9196, 0.661]]}}, "values": {"formation_energy_eV_per_atom": -2.258, "energy_above_hull_meV_per_atom": 11, "band_gap_eV": 1.6, "gap_is_direct": true, "least_direct_gap_eV": 1.6, "density_g_per_cm3": 3.61, "volume_Å3_per_atom": 11.54, "magnetic_order": "antiferromagnetic", "kind_of_order_is_decided_in_this_method": true, "net_moment_μB_per_formula_unit": 0.0, "dimensions_of_bonding": 3, "is_polar": true, "nearest_neighbours_Å": {"P–O": 1.51, "Mn–O": 1.87, "Fe–O": 1.91}, "neighbours": {"Mn": "6 O (4 at 1.87 to 1.98 and 2 at 2.31 Å)", "Fe": "6 O (2 at 1.91, 2 at 2.08 and 2 at 2.14 Å) [FeO₆ octahedron, uneven bonds, angles 68 to 116°]", "P1 and P2": "4 O at 1.51 to 1.57 Å", "O1 and O4": "1 P at 1.52 to 1.53 Å and 1 Mn at 1.87 to 1.90 Å (P–O–Mn 131 to 133°)", "O2 and O3": "1 P at 1.51 to 1.52 Å and 1 Fe at 1.91 Å (P–O–Fe 136 to 142°)", "O5": "1 P at 1.57 Å and 2 Fe at 2.08 and 2.14 Å", "O6": "1 P at 1.55 Å and 2 Mn at 1.98 and 2.31 Å"}, "shortest_distances_of_other_pairs_Å": {"Fe–Fe": 3.84, "Mn–Mn": 3.87}, "lowest_mixture_of_other_formulas": [{"formula": "MnPO4", "space_group": "P2_1/c", "share_of_atoms": 0.5, "formation_energy_eV_per_atom": -2.34, "structure_is_by_analogy": true}, {"formula": "FePO4", "space_group": "P-1", "share_of_atoms": 0.5, "formation_energy_eV_per_atom": -2.197, "structure_is_from": "the Materials Project"}], "energy_above_that_mixture_meV_per_atom": 11}, "notes_on_the_results": {"notes": ["Through its 6 O, Mn shares an edge with 1 P, and corners with 4 Mn (Mn–O–Mn 129°) and 4 P. Through its 6 O, Fe shares an edge with 1 P, and corners with 4 Fe (Fe–O–Fe 131°) and 4 P. Through its 4 O, P1 shares an edge with 1 Fe, and corners with 1 Mn and 3 Fe. Through its 4 O, P2 shares an edge with 1 Mn, and corners with 3 Mn and 1 Fe.", "The FePO₄ in the mixture lies 17 meV per atom below a measured form, which is in space group P3_121 (COD 1518115).", "Another structure of this formula, one from the Materials Project in space group P2_1/m, is level with the crystal, and has nearly the same volume.", "Occupations of the d shells' natural orbitals, out of 1 for each spin, with U = 2.5 eV on Fe and 1.7 eV on Mn: Mn, majority 0.99 × 4, 0.42 and minority 0.23, 0.12, 0.08, 0.07, 0.06; Fe, majority 1.00 × 2, 0.99 × 3 and minority 0.23, 0.20, 0.11 × 2, 0.08.", "The electrons with a U may settle in several states, and this is the lowest that a search found in this cell.", "The band gap is direct, at the zone-boundary point k = (0, 0.5, 0.5). The valence bands are as high at a point near k = (0, 0.33, 0.33), to within 0.01 eV. Here k is in the reciprocal axes of the conventional cell."]}, "run_times": {"relaxation_and_ground_state": ["The learned potential PET-OMat, first guess at the structure, which DFT may not use (24 atoms): 11 s on 4 vCPUs (AMD EPYC).", "r²SCAN+U single point, 5 runs (24 atoms, spin-polarised): from 15 s (16 k-points, light settings) to 49 s (36 k-points) on 4 vCPUs (AMD EPYC), summing to 2.4 min.", "r²SCAN+U single point, 24 runs (spin-polarised): from 15 s (24 atoms, 90 k-points, light settings) to 49 s (48 atoms, 36 k-points, light settings) on 16 vCPUs, summing to 11 min.", "r²SCAN+U search for the lowest filling of the orbitals, 2 runs (24 atoms, 12 k-points, spin-polarised, light settings): 20 to 76 s each on 4 vCPUs (AMD EPYC).", "r²SCAN+U relaxation, 2 runs (24 atoms, spin-polarised, 6 steps): 26 s (36 k-points) and 37 s (90 k-points) on 16 vCPUs (AMD EPYC).", "r²SCAN+U single point with band energies, 3 runs (24 atoms, 144 k-points, spin-polarised): from 36 s (bands at 26 k-points) to 50 s (bands at 96 k-points) on 16 vCPUs (AMD EPYC), summing to 2.0 min.", "Together these used 4.0 vCPU-hours."]}}